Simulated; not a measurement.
{"material": "Cmcm LaRh(010) on P6₃/mmc Co(10-10)", "family": "joints between two conductors", "design": {"substrate": "Co", "film": "LaRh", "fit": 1}, "method": "One abrupt interface between two stoichiometric slabs in vacuum, at 0 K, with the film strained to the substrate. Indices are on the axes of each space group's standard setting. Each crystal was relaxed beforehand in r²SCAN+rVV10 in VASP. The learned potential PET-MAD ranked its faces and endings, and with D3 chose the arrangement, and but for magnetic metals and some other magnets set the film's thinning and inner displacements and each slab's far face, which DFT holds as they are. r²SCAN+rVV10 in our DFT code (PAW, 480 eV, dipole correction) relaxed up to 6 Å on each side of the interface, and the same atoms of each slab alone, for up to three pairs of endings. The values are those of the pair with the highest work of separation less the cost of its two cuts, which is the potential's less what the bare slabs gain in DFT.", "check_against_measurements": {"summary": "The works were compared with published values for 30 pairs. The 6 pairs of solid elements, whose values rest on estimated surface energies, were 0.27 J/m² off (root mean square), but the 24 of a metal on a carbide, nitride or boride, mostly measured as liquid drops and then raised by 28% (the median by which the solid metals' calculated surface energies exceed their liquids' measured surface tensions), were 1.3 J/m² too high on average, and their differences hardly beat predicting none (1.15 against 1.26 J/m²). The work functions of 41 faces, nearly all of elements, were 0.31 eV off, and 0.11 eV too low on average. Works between other compounds, and the distance, are unchecked. About a fifth of the library was added after this comparison: most of its magnets, ordered alloys and semimetals, every crystal of over 24 atoms, and those with Pr, Nd or a noble gas.", "properties": {"work of separation": {"bar": "missed, with an error in a change of 1.18 J/m², against a bar of 0.45 and 1.44 for predicting no change", "least_change_taken_as_resolved": "1.45 J/m²"}, "contact potential": {"bar": "missed, with an error in a change of 0.41 eV, against a bar of 0.30 and 0.82 for predicting no change", "least_change_taken_as_resolved": "0.45 eV"}}}, "warnings": ["Nothing tests how far the two crystals would react in time, or whether this interface could be grown. Other faces, endings or oxygen contents can give very different values."], "substrate": {"formula": "Co", "space_group": "P6_3/mmc", "lattice_lengths_A": [2.466, 2.466, 4.003], "face": "(10-10)", "cells_in_the_ending": 1, "outer_planes_before_relaxing": "Co, Co at 0.7 Å, Co at 2.1 Å, Co at 2.8 Å", "bare_work_function_eV": 4.83}, "film": {"formula": "LaRh", "space_group": "Cmcm", "lattice_lengths_A": [3.966, 11.513, 4.098], "face": "(010)", "cells_in_the_ending": 1, "outer_planes_before_relaxing": "La, Rh at 0.6 Å, Rh at 2.6 Å", "on_the_relaxed_bare_face": "each element's outermost atom lies at a depth of 0.0 Å for La and 0.6 Å for Rh", "note": "The lattice lengths are the unstrained crystal's, and the bare levels the strained film's.", "bare_work_function_eV": 2.81}, "fit": "3 cells of LaRh(010) on 5 of Co(10-10), with [100] along [0001], in 49.4 Å² and 84 atoms; the film is strained by +0.9% and +0.3% in the plane and −0.9% along its normal", "values": {"work_of_separation_J_per_m2": 2.79, "shortest_distance_across_A": 2.54, "contact_potential_eV": -2.02}, "standard_errors": {}, "definitions": {"work_of_separation_J_per_m2": "The energy to part the interface into two relaxed slabs, with the film still strained.", "shortest_distance_across_A": "The shortest distance between an atom of the substrate and one of the film.", "contact_potential_eV": "The film's work function less the substrate's, on the bare faces that join."}, "search": ["the learned potential PET-MAD, with D3's dispersion, relaxed 32 placings, and has a work of separation of 3.73 J/m² for this one", "Co ends, before relaxing and in one cell of its face, in Co, Co at 0.7 Å, Co at 2.1 Å, Co at 2.8 Å", "LaRh ends, before relaxing and in one cell of its face, in La, Rh at 0.6 Å, Rh at 2.6 Å", "the potential has no spin, and was given Ni in place of Co", "in the search, ferromagnetic Co kept its bulk's structure throughout"], "other_endings": [], "bonding": "shortest distance across 2.54 Å (Rh–Co, the film's atom first); contacts within 1.17 times their covalent radii and 0.7 Å of both atoms' shortest: Rh–Co 10.1 per nm² at 2.54–2.97 Å, La–Co 26.3 per nm² at 2.90–3.36 Å", "structure": {"cell_A": [[0.0, 4.003, 0.0], [-12.331, 0.0, 0.0], [0.0, 0.0, 35.84]], "symbols": "Co Co Co Co Co Co Co Co Co Co Co Co Co Co Co Co Co Co Co Co Co Co Co Co Co Co Co Co Co Co Co Co Co Co Co Co Co Co Co Co Co Co Co Co Co Co Co Co Co Co Co Co Co Co Co Co Co Co Co Co La Rh Rh La La Rh Rh La La Rh Rh La La Rh Rh La La Rh Rh La La Rh Rh La", "substrate_atoms": 60, "positions_from_the_learned_potential_A": [[-8.63, 3.0, 6.99], [-9.86, 1.0, 7.71], [-7.4, 3.0, 9.13], [-8.63, 1.0, 9.84], [-8.63, 3.0, 11.27], [-9.86, 1.0, 11.98], [-7.4, 3.0, 13.4], [-8.63, 1.0, 14.11], [-8.63, 3.0, 15.54], [-9.86, 1.0, 16.25], [-7.4, 3.0, 17.67], [-8.63, 1.0, 18.39], [-6.17, 3.0, 6.99], [-7.4, 1.0, 7.71], [-4.93, 3.0, 9.13], [-6.17, 1.0, 9.84], [-6.17, 3.0, 11.27], [-7.4, 1.0, 11.98], [-4.93, 3.0, 13.4], [-6.17, 1.0, 14.11], [-6.17, 3.0, 15.54], [-7.4, 1.0, 16.25], [-4.93, 3.0, 17.67], [-6.17, 1.0, 18.39], [-3.7, 3.0, 6.99], [-4.93, 1.0, 7.71], [-2.47, 3.0, 9.13], [-3.7, 1.0, 9.84], [-3.7, 3.0, 11.27], [-4.93, 1.0, 11.98], [-2.47, 3.0, 13.4], [-3.7, 1.0, 14.11], [-3.7, 3.0, 15.54], [-4.93, 1.0, 16.25], [-2.47, 3.0, 17.67], [-3.7, 1.0, 18.39], [-1.23, 3.0, 6.99], [-2.47, 1.0, 7.71], [-0.0, 3.0, 9.13], [-1.23, 1.0, 9.84], [-1.23, 3.0, 11.27], [-2.47, 1.0, 11.98], [-0.0, 3.0, 13.4], [-1.23, 1.0, 14.11], [-1.23, 3.0, 15.54], [-2.47, 1.0, 16.25], [-0.0, 3.0, 17.67], [-1.23, 1.0, 18.39], [-11.1, 3.0, 6.99], [-12.33, 1.0, 7.71], [-9.86, 3.0, 9.13], [-11.1, 1.0, 9.84], [-11.1, 3.0, 11.27], [-12.33, 1.0, 11.98], [-9.86, 3.0, 13.4], [-11.1, 1.0, 14.11], [-11.1, 3.0, 15.54], [-12.33, 1.0, 16.25], [-9.86, 3.0, 17.67], [-11.1, 1.0, 18.39], [-10.99, 0.98, 28.85], [-8.95, 2.97, 28.27], [-11.0, 3.0, 26.28], [-8.94, 1.0, 25.76], [-11.0, 3.0, 23.36], [-8.93, 1.0, 22.87], [-11.0, 1.01, 20.99], [-8.99, 3.0, 20.33], [-6.88, 0.98, 28.85], [-4.84, 2.97, 28.27], [-6.89, 3.0, 26.28], [-4.83, 1.0, 25.76], [-6.88, 3.0, 23.29], [-4.84, 1.0, 22.73], [-6.99, 1.0, 20.78], [-4.83, 3.0, 20.31], [-2.77, 0.98, 28.85], [-0.73, 2.97, 28.27], [-2.78, 3.0, 26.28], [-0.72, 1.0, 25.76], [-2.79, 3.0, 23.28], [-0.75, 1.0, 22.85], [-2.71, 1.0, 20.74], [-0.67, 3.0, 20.33]], "relaxed_positions_A": [[-8.63, 3.0, 6.99], [-9.86, 1.0, 7.71], [-7.4, 3.0, 9.13], [-8.63, 1.0, 9.84], [-8.63, 3.0, 11.27], [-9.86, 1.0, 11.98], [-7.41, 3.0, 13.39], [-8.64, 1.0, 14.12], [-8.64, 3.0, 15.54], [-9.87, 1.0, 16.25], [-7.39, 3.0, 17.67], [-8.6, 1.0, 18.31], [-6.17, 3.0, 6.99], [-7.4, 1.0, 7.71], [-4.93, 3.0, 9.13], [-6.17, 1.0, 9.84], [-6.17, 3.0, 11.27], [-7.4, 1.0, 11.98], [-4.93, 3.0, 13.39], [-6.17, 1.0, 14.1], [-6.18, 3.0, 15.51], [-7.39, 1.0, 16.22], [-4.95, 3.0, 17.57], [-6.18, 1.0, 18.34], [-3.7, 3.0, 6.99], [-4.93, 1.0, 7.71], [-2.47, 3.0, 9.13], [-3.7, 1.0, 9.84], [-3.7, 3.0, 11.27], [-4.93, 1.0, 11.98], [-2.46, 3.0, 13.39], [-3.7, 1.0, 14.1], [-3.69, 3.0, 15.52], [-4.93, 1.0, 16.2], [-2.48, 3.0, 17.68], [-3.69, 1.0, 18.3], [-1.23, 3.0, 6.99], [-2.47, 1.0, 7.71], [0.0, 3.0, 9.13], [-1.23, 1.0, 9.84], [-1.23, 3.0, 11.27], [-2.47, 1.0, 11.98], [0.0, 3.0, 13.39], [-1.23, 1.0, 14.11], [-1.23, 3.0, 15.53], [-2.47, 1.0, 16.22], [0.03, 3.0, 17.63], [-1.26, 1.0, 18.29], [-11.1, 3.0, 6.99], [-12.33, 1.0, 7.71], [-9.86, 3.0, 9.13], [-11.1, 1.0, 9.84], [-11.1, 3.0, 11.27], [-12.33, 1.0, 11.98], [-9.86, 3.0, 13.39], [-11.1, 1.0, 14.12], [-11.1, 3.0, 15.51], [-12.32, 1.0, 16.24], [-9.9, 3.0, 17.65], [-11.09, 1.0, 18.48], [-11.0, 0.98, 29.14], [-8.95, 2.97, 28.56], [-11.0, 3.0, 26.58], [-8.95, 1.0, 26.06], [-11.0, 3.0, 23.6], [-8.92, 1.0, 22.99], [-10.99, 1.0, 21.01], [-8.97, 3.0, 20.55], [-6.89, 0.98, 29.14], [-4.84, 2.97, 28.56], [-6.89, 3.0, 26.58], [-4.83, 1.0, 26.06], [-6.87, 3.0, 23.55], [-4.83, 1.0, 22.87], [-6.95, 1.0, 20.78], [-4.84, 3.0, 20.47], [-2.78, 0.98, 29.14], [-0.73, 2.97, 28.56], [-2.78, 3.0, 26.58], [-0.72, 1.0, 26.06], [-2.79, 3.0, 23.53], [-0.76, 1.0, 22.96], [-2.73, 1.0, 20.72], [-0.69, 3.0, 20.52]], "largest_force_eV_per_A": 0.059}, "run_times": ["structure search with the learned potential PET-MAD and D3 (84 atoms): 100 s on 16 vCPUs (AMD EPYC).", "r²SCAN+rVV10 relaxation of a slab in our DFT code, 3 runs (24 to 84 atoms): 58 to 908 s each on 16 vCPUs (AMD EPYC, Intel Xeon).", "r²SCAN+rVV10 single point of a slab in our DFT code (84 atoms): 271 s on 60 vCPUs (AMD EPYC).", "r²SCAN+rVV10 single point of a slab in our DFT code, 2 runs (24 to 60 atoms): 32 to 272 s each on 16 vCPUs (AMD EPYC)."]}